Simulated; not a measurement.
{"formula": "Zr2MoAl3", "space_group": "R-3m", "property": "relaxed structure and formation energy", "method": {"name": "r²SCAN", "program": "dft", "known_error": "On alloys and other crystals with few anions or none in our tests, it missed measured formation enthalpies by 0.05 eV per atom and volumes by 1.5% on average. Its competing phases and elements may have used any of our builds. Put on one zero, their energies agreed within 0.13 meV per atom in nine of ten, but about one magnetic run in fifty ended in another state."}, "notes": ["A learned potential took the relaxation's first steps, and DFT finished it. No distortion of lower symmetry was looked for, except any that an order of spins or orbitals brings, so the crystal may be unstable against one.", "The hull is built from a list of measured and predicted phases of these elements, in the same method. Most of those were relaxed by a learned potential and then loosely by DFT, which in a few left the potential's cell as it was.", "In our tests the cohesive energies of 22 transition metals missed by 0.4 eV per atom on average, and a compound carries its elements' errors in proportion.", "The states at the Fermi level are averaged over about 0.1 eV.", "The formation energy is relative to ω-Zr (lower in r²SCAN than its usual form), bcc Mo and fcc Al.", "Our list of phases has no other structure of this formula, so none was compared."], "caution": "Some of these results are doubtful; see the notes after them.", "values": {"formation_energy_eV_per_atom": -0.479, "energy_above_hull_meV_per_atom": 22, "cohesive_energy_eV_per_atom": 5.11, "band_gap_eV": 0.0, "states_at_fermi_level_per_eV_per_atom": 0.69, "unenhanced_sommerfeld_coefficient_mJ_per_K2_per_mol_of_atoms": 1.63, "density_g_per_cm3": 5.56, "volume_Å3_per_atom": 17.88, "magnetic_order": "ferromagnetic", "kind_of_order_is_decided_in_this_method": false, "net_moment_μB_per_formula_unit": 0.34, "dimensions_of_bonding": 3, "is_polar": false, "nearest_neighbours_Å": {"Al–Al": 2.66, "Mo–Al": 2.67, "Zr–Al": 3.1}, "neighbours": {"Zr": "9 Al (3 at 3.10 and 6 at 3.15 Å), 3 Mo at 3.11 Å and 4 Zr (3 at 3.23 and 1 at 3.37 Å)", "Mo": "6 Al at 2.67 Å and 6 Zr at 3.11 Å [icosahedron]", "Al": "4 Al at 2.66 Å, 2 Mo at 2.67 Å and 6 Zr (2 at 3.10 and 4 at 3.15 Å) [icosahedron]"}, "lowest_mixture_of_other_formulas": [{"formula": "Zr6Al7", "space_group": "R-3m", "share_of_atoms": 0.578, "formation_energy_eV_per_atom": -0.558, "structure_is_by_analogy": true}, {"formula": "Mo3Al", "space_group": "Pm-3n", "share_of_atoms": 0.222, "formation_energy_eV_per_atom": -0.257, "structure_is_from": "the Materials Project"}, {"formula": "ZrAl2", "space_group": "P6_3/mmc", "share_of_atoms": 0.2, "formation_energy_eV_per_atom": -0.607, "structure_is_from": "the Materials Project"}], "energy_above_that_mixture_meV_per_atom": 22}, "structure": {"cell": {"a": 5.321, "c": 13.128}, "sites": [["Zr", "6c", 0, 0, 0.3718], ["Mo", "3a", 0, 0, 0], ["Al", "9d", 0.5, 0, 0.5]], "relaxed_in": "r²SCAN", "before_relaxation": {"source": "a calculated one from the Alexandria database", "space_group": "R-3m", "cell": {"a": 5.343, "c": 13.119}, "sites": [["Zr", "6c", 0, 0, 0.3714], ["Mo", "3a", 0, 0, 0], ["Al", "9d", 0.5, 0, 0.5]]}}, "notes_on_the_results": {"notes": ["The relaxed crystal is itself among the listed phases, one from Alexandria.", "The magnetic order is undecided, since the lowest states are too close to rank with confidence. DFT often gives a metal weak moments that the real one lacks, so this one's may not be real."]}, "run_times": {"relaxation_and_ground_state": ["The learned potential PET-MAD, first guess at the structure, which DFT may not use (6 atoms): 12 s on 4 vCPUs (AMD EPYC).", "r²SCAN single point, 10 runs: from 4 s (6 atoms, 7×7×7 k-mesh, light settings) to 22 s (12 atoms, 200 k-points, spin-polarised, light settings) on 4 vCPUs (AMD EPYC), summing to 1.9 min.", "r²SCAN single point, 2 runs (12 atoms, 200 k-points, spin-polarised, light settings): 8 to 16 s each on 16 vCPUs (AMD EPYC).", "r²SCAN relaxation (6 atoms, 7×7×7 k-mesh, spin-polarised, 5 steps): 10 s on 16 vCPUs (AMD EPYC).", "r²SCAN single point with band energies (6 atoms, 1,024 k-points, bands at 209 k-points, spin-polarised): 12 s on 16 vCPUs (AMD EPYC).", "Together these used 21 vCPU-minutes."]}}